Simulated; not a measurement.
{"formula": "WMoSe4", "space_group": "Cmm2", "property": "point defect", "of": {"defect": "interstitial H"}, "method": {"name": "DD-RSH-CAM supercell at one k-point, with the atoms held where r²SCAN+rVV10 left them after a search in PBEsol, and corrected for its size", "program": "VASP 6.6.1, with our DFT code for the band gap and the permittivities, and pydefect 0.10.1 for the correction", "known_error": "This sort of defect wasn't checked systematically, but donors' levels deeper than 0.1 eV were 0.4 eV from measured ones on average, and anion vacancies' 0.2 eV."}, "notes": ["Charges from +1 to −1 were calculated, in a supercell of 48 atoms whose images lie 10.1 Å apart. There, at one mean-value k-point, away from Γ, VASP relaxed 15 defect structures with PBEsol, and then, with r²SCAN+rVV10, the best at each charge that the defect held. A relaxation stops, often at its first step in the second functional, once it is predicted to gain under 4 meV more in the first or 8 meV in the second, and that gain is counted. One that runs out of steps may have up to 50 meV left. The size correction (after Kumagai and Oba) uses a static permittivity of 6.2 to 15.4 by axis.", "Only its likeliest places were calculated, so a lower one may have been missed. Only the nearest neighbours are listed, so longer bonds may be left out."], "caution": "Some of these results are doubtful; see the notes after them.", "values": {"host_band_gap_eV": 1.49, "stable_charges": [1, 0], "transition_levels": [{"charges": "+1/0", "above_valence_band_eV": 1.01, "below_conduction_band_eV": 0.48}]}, "structure": {"cell": {"a": 3.311, "b": 13.329, "c": 5.713}, "sites": [["W", "2a", 0, 0, 0], ["Mo", "2b", 0, 0.5, 0.4978], ["Se", "4e", 0, 0.1247, 0.3323], ["Se", "4e", 0, 0.3756, 0.8327]], "relaxed_in": "r²SCAN+rVV10", "starting_structure": "a calculated one from the Open Quantum Materials Database"}, "ground_state": {"method": "r²SCAN+rVV10", "program": "our DFT code", "energy_above_hull_meV_per_atom": 6, "magnetic_order": "none"}, "notes_on_the_results": {"notes": ["VASP then ran DD-RSH-CAM on three of the defect's structures and on the perfect cell, with the atoms held. Those are the states that were stable in r²SCAN or might become so, and the hybrid hasn't tested any other charge. The valence-band top is the perfect cell's highest level, moved by r²SCAN's step from its k-point to the true top, and the gap of 1.5 eV is DD-RSH-CAM's by our DFT code. These values leave out spin–orbit coupling, which narrows the ground state's gap by 0.04 eV. DD-RSH-CAM's share of exact exchange falls from 100% at short range to 8% at long range, which is the inverse of the crystal's electronic permittivity, and is half way between at 0.4 Å. Where a band edge is made of d levels whose shell isn't full, DD-RSH-CAM's gap can be far too wide: by 1 to 3 eV in the monoxides from MnO to NiO (Liu et al., 2020, J. Phys.: Condens. Matter 32, 015502). In our tests it is 0.7 eV too wide in TiO₂, whose shell is empty, and in LiCoO₂, whose cobalt has no moment, it is 6.5 eV where HSE06 gives 4.2.", "As the Fermi level rises through the gap, the defect's charge goes from +1 to 0. (+1/0) lies 1.01 eV above the valence-band top and 0.48 eV below the conduction-band bottom. No negative state was found to be stable in the gap (though the crossing (0/−1) lies only 0.15 eV inside the conduction band).", "Counting from the valence-band top, the study from r²SCAN+rVV10's energies, in HSE06's gap of 1.5 eV, has (+1/0) at 1.02 eV; (0/−1) at 1.46 eV. That puts (+1/0) 0.48 eV and (0/−1) 0.04 eV below HSE06's conduction-band bottom. Not all of that study's levels are settled.", "At a charge of +1, it has 2 W at 1.91 Å and 1 Mo at 1.91 Å. At a charge of 0, with one unpaired electron and 64% of the atoms' spin on one Mo, it has 2 W at 1.89 Å and 1 Mo at 2.06 Å.", "The remaining notes are on the crystal's structure and ground state.", "Another structure of this formula, one from the Materials Project in space group P-6m2, lies 5 meV per atom below the crystal.", "At its size, the gap in r²SCAN+rVV10 is typically 20 to 40% too narrow, by our tests, and can be under half the real one."]}, "run_times": {"this_property": ["Our DFT code, r²SCAN DFPT permittivity and Born charges with their ground state (6 atoms, 144 k-points, further k-points of its own for the field's response): 24 s on 16 vCPUs (AMD EPYC).", "Our DFT code, RPA@r²SCAN dielectric matrix at one q-point with its ground state (6 atoms, 6 k-points, 1,132 empty bands, 150 eV screening cutoff): 29 s on 16 vCPUs (AMD EPYC).", "Our DFT code, DD-RSH-CAM single point (6 atoms, 144 k-points): 51 s on 16 vCPUs (AMD EPYC).", "Our DFT code, DD-RSH-CAM's screened stand-in single point with band energies (6 atoms, 144 k-points, bands at 4 k-points): 97 s on 16 vCPUs (AMD EPYC).", "Our DFT code, r²SCAN single point, 2 runs (6 atoms): 8 s (80 k-points) and 12 s (360 k-points) on 4 vCPUs (AMD EPYC).", "Our DFT code, r²SCAN single point with band energies, 4 runs (6 atoms): from 9 s (80 k-points, bands at 10 k-points) to 15 s (80 k-points, bands at 100 k-points) on 4 vCPUs (AMD EPYC), summing to 47 s.", "Our DFT code, HSE06 single point with band energies (6 atoms, 144 k-points, bands at 4 k-points): 81 s on 16 vCPUs (AMD EPYC).", "Our DFT code, r²SCAN DFPT Γ-point phonons, permittivity and Born charges with their ground state (6 atoms, 144 k-points, further k-points of its own for the field's response): 37 s on 16 vCPUs (AMD EPYC).", "pydefect, finite-size charge corrections, 17 runs: 2 to 3 s each on 4 vCPUs, summing to 37 s.", "Its runs, timed or not, include those on the perfect crystal, and the semilocal search for the defect's structures."]}}